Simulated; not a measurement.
{"series": "A free film of tetragonal (P4₂/nmc) ZrO2 with (101) faces, 6 layers of cations thick, at its crystal's own lattice, with both faces ended alike, doped with 1 × (1 Si for Zr) in the cell", "what_changes": "the ending", "about": "These values are gathered from the members' own records, and the series may have further members that aren't given here. A pair of members is compared in the methods that have both. The methods disagree on it if two put it in opposite orders, each by more than any stated margin, and it's otherwise too close to tell if one is within that margin. Signs are counted likewise. A percentage is null where the mean size is within the margin. Agreement between methods doesn't show that they're right.", "quantities": [{"quantity": "the segregation energy from the middle to the top layer, in eV for each atom of the first-named dopant", "methods_and_checks": ["Single points, in VASP unless another code is named, on r²SCAN+rVV10 structures that the learned potential PET-MAD searched, at 0 K with static nuclei. One-shot HSE06 is HSE06's energy and levels on r²SCAN+rVV10's orbitals, without self-consistency. Each member is in the lowest form that was found to keep its phase and its dopants' depth, and their sites in those needn't be alike. r²SCAN+rVV10's segregation energies, against 4 estimated from annealed surfaces (Y in ZrO2 and Al2O3, Ca in MgO and Mg in Al2O3): 143% off on average (our mark is 50%), and 3 are too large in size; 4 of 4 have the right sign. This missed our marks. Their trends across dopants, and the solution energies, are unchecked. A search with twice the effort, from another seed, found a lower form, by over 0.05 eV a cell, in 3 of 35 of the dopants' depths that keep their phase. The largest gain was 1.05 eV a cell, or 70% of their mean solution energy."], "members": [{"member": "bare", "r²SCAN+rVV10": -0.12, "r²SCAN": -0.152, "PBEsol": -0.087, "LDA": -0.005, "one-shot HSE06": -0.214}, {"member": "2 × (H2O taken up) on each face", "r²SCAN+rVV10": -0.677, "r²SCAN": -0.637, "PBEsol": -0.753, "LDA": -0.941, "one-shot HSE06": -0.744}], "agreement": {"margin": 0.03, "all methods": {"on_each_member's_sign": {"agree": 1, "disagree": 0, "too_close_to_tell": 1}, "on_each_pair's_order": {"agree": 1, "disagree": 0}}, "r²SCAN against r²SCAN+rVV10": {"on_each_member's_sign": {"agree": 2, "disagree": 0}, "on_each_pair's_order": {"agree": 1, "disagree": 0}, "mean_difference": 0.004, "mean_absolute_difference_as_percent_of_the_mean_size": 9.0, "mean_absolute_difference_in_changes_between_members_as_percent_of_their_mean_size": 12.9}, "PBEsol against r²SCAN+rVV10": {"on_each_member's_sign": {"agree": 2, "disagree": 0}, "on_each_pair's_order": {"agree": 1, "disagree": 0}, "mean_difference": -0.0215, "mean_absolute_difference_as_percent_of_the_mean_size": 13.7, "mean_absolute_difference_in_changes_between_members_as_percent_of_their_mean_size": 19.6}, "LDA against r²SCAN+rVV10": {"on_each_member's_sign": {"agree": 1, "disagree": 0, "too_close_to_tell": 1}, "on_each_pair's_order": {"agree": 1, "disagree": 0}, "mean_difference": -0.0745, "mean_absolute_difference_as_percent_of_the_mean_size": 47.6, "mean_absolute_difference_in_changes_between_members_as_percent_of_their_mean_size": 68.0}, "one-shot HSE06 against r²SCAN+rVV10": {"on_each_member's_sign": {"agree": 2, "disagree": 0}, "on_each_pair's_order": {"agree": 1, "disagree": 0}, "mean_difference": -0.0805, "mean_absolute_difference_as_percent_of_the_mean_size": 20.2, "mean_absolute_difference_in_changes_between_members_as_percent_of_their_mean_size": 4.8}}}, {"quantity": "the segregation energy from the middle to the second layer, in eV for each atom of the first-named dopant", "methods_and_checks": ["Single points, in VASP unless another code is named, on r²SCAN+rVV10 structures that the learned potential PET-MAD searched, at 0 K with static nuclei. One-shot HSE06 is HSE06's energy and levels on r²SCAN+rVV10's orbitals, without self-consistency. Each member is in the lowest form that was found to keep its phase and its dopants' depth, and their sites in those needn't be alike. r²SCAN+rVV10's segregation energies, against 4 estimated from annealed surfaces (Y in ZrO2 and Al2O3, Ca in MgO and Mg in Al2O3): 143% off on average (our mark is 50%), and 3 are too large in size; 4 of 4 have the right sign. This missed our marks. Their trends across dopants, and the solution energies, are unchecked. A search with twice the effort, from another seed, found a lower form, by over 0.05 eV a cell, in 3 of 35 of the dopants' depths that keep their phase. The largest gain was 1.05 eV a cell, or 70% of their mean solution energy."], "members": [{"member": "bare", "r²SCAN+rVV10": -0.141, "r²SCAN": -0.175, "PBEsol": -0.151, "LDA": -0.09, "one-shot HSE06": -0.244}, {"member": "2 × (H2O taken up) on each face", "r²SCAN+rVV10": -0.453, "r²SCAN": -0.421, "PBEsol": -0.6, "LDA": -0.799, "one-shot HSE06": -0.527}], "agreement": {"margin": 0.03, "all methods": {"on_each_member's_sign": {"agree": 2, "disagree": 0}, "on_each_pair's_order": {"agree": 1, "disagree": 0}}, "r²SCAN against r²SCAN+rVV10": {"on_each_member's_sign": {"agree": 2, "disagree": 0}, "on_each_pair's_order": {"agree": 1, "disagree": 0}, "mean_difference": -0.001, "mean_absolute_difference_as_percent_of_the_mean_size": 11.1, "mean_absolute_difference_in_changes_between_members_as_percent_of_their_mean_size": 21.2}, "PBEsol against r²SCAN+rVV10": {"on_each_member's_sign": {"agree": 2, "disagree": 0}, "on_each_pair's_order": {"agree": 1, "disagree": 0}, "mean_difference": -0.0785, "mean_absolute_difference_as_percent_of_the_mean_size": 26.4, "mean_absolute_difference_in_changes_between_members_as_percent_of_their_mean_size": 43.9}, "LDA against r²SCAN+rVV10": {"on_each_member's_sign": {"agree": 2, "disagree": 0}, "on_each_pair's_order": {"agree": 1, "disagree": 0}, "mean_difference": -0.148, "mean_absolute_difference_as_percent_of_the_mean_size": 66.8, "mean_absolute_difference_in_changes_between_members_as_percent_of_their_mean_size": 127.2}, "one-shot HSE06 against r²SCAN+rVV10": {"on_each_member's_sign": {"agree": 2, "disagree": 0}, "on_each_pair's_order": {"agree": 1, "disagree": 0}, "mean_difference": -0.0885, "mean_absolute_difference_as_percent_of_the_mean_size": 29.8, "mean_absolute_difference_in_changes_between_members_as_percent_of_their_mean_size": 9.3}}}, {"quantity": "the segregation energy from the second to the top layer, in eV for each atom of the first-named dopant", "methods_and_checks": ["Single points, in VASP unless another code is named, on r²SCAN+rVV10 structures that the learned potential PET-MAD searched, at 0 K with static nuclei. One-shot HSE06 is HSE06's energy and levels on r²SCAN+rVV10's orbitals, without self-consistency. Each member is in the lowest form that was found to keep its phase and its dopants' depth, and their sites in those needn't be alike. r²SCAN+rVV10's segregation energies, against 4 estimated from annealed surfaces (Y in ZrO2 and Al2O3, Ca in MgO and Mg in Al2O3): 143% off on average (our mark is 50%), and 3 are too large in size; 4 of 4 have the right sign. This missed our marks. Their trends across dopants, and the solution energies, are unchecked. A search with twice the effort, from another seed, found a lower form, by over 0.05 eV a cell, in 3 of 35 of the dopants' depths that keep their phase. The largest gain was 1.05 eV a cell, or 70% of their mean solution energy."], "members": [{"member": "bare", "r²SCAN+rVV10": 0.021, "r²SCAN": 0.023, "PBEsol": 0.064, "LDA": 0.085, "one-shot HSE06": 0.031}, {"member": "2 × (H2O taken up) on each face", "r²SCAN+rVV10": -0.223, "r²SCAN": -0.216, "PBEsol": -0.153, "LDA": -0.142, "one-shot HSE06": -0.217}], "agreement": {"margin": 0.03, "all methods": {"on_each_member's_sign": {"agree": 1, "disagree": 0, "too_close_to_tell": 1}, "on_each_pair's_order": {"agree": 1, "disagree": 0}}, "r²SCAN against r²SCAN+rVV10": {"on_each_member's_sign": {"agree": 1, "disagree": 0, "too_close_to_tell": 1}, "on_each_pair's_order": {"agree": 1, "disagree": 0}, "mean_difference": 0.0045, "mean_absolute_difference_as_percent_of_the_mean_size": 3.7, "mean_absolute_difference_in_changes_between_members_as_percent_of_their_mean_size": 2.0}, "PBEsol against r²SCAN+rVV10": {"on_each_member's_sign": {"agree": 1, "disagree": 0, "too_close_to_tell": 1}, "on_each_pair's_order": {"agree": 1, "disagree": 0}, "mean_difference": 0.0565, "mean_absolute_difference_as_percent_of_the_mean_size": 46.3, "mean_absolute_difference_in_changes_between_members_as_percent_of_their_mean_size": 11.1}, "LDA against r²SCAN+rVV10": {"on_each_member's_sign": {"agree": 1, "disagree": 0, "too_close_to_tell": 1}, "on_each_pair's_order": {"agree": 1, "disagree": 0}, "mean_difference": 0.0725, "mean_absolute_difference_as_percent_of_the_mean_size": 59.4, "mean_absolute_difference_in_changes_between_members_as_percent_of_their_mean_size": 7.0}, "one-shot HSE06 against r²SCAN+rVV10": {"on_each_member's_sign": {"agree": 1, "disagree": 0, "too_close_to_tell": 1}, "on_each_pair's_order": {"agree": 1, "disagree": 0}, "mean_difference": 0.008, "mean_absolute_difference_as_percent_of_the_mean_size": 6.6, "mean_absolute_difference_in_changes_between_members_as_percent_of_their_mean_size": 1.6}}}, {"quantity": "the solution energy in the middle, against the dopants' and the host's own compounds, in eV for each atom of the first-named dopant", "methods_and_checks": ["Single points, in VASP unless another code is named, on r²SCAN+rVV10 structures that the learned potential PET-MAD searched, at 0 K with static nuclei. One-shot HSE06 is HSE06's energy and levels on r²SCAN+rVV10's orbitals, without self-consistency. Each member is in the lowest form that was found to keep its phase and its dopants' depth, and their sites in those needn't be alike. r²SCAN+rVV10's segregation energies, against 4 estimated from annealed surfaces (Y in ZrO2 and Al2O3, Ca in MgO and Mg in Al2O3): 143% off on average (our mark is 50%), and 3 are too large in size; 4 of 4 have the right sign. This missed our marks. Their trends across dopants, and the solution energies, are unchecked. A search with twice the effort, from another seed, found a lower form, by over 0.05 eV a cell, in 3 of 35 of the dopants' depths that keep their phase. The largest gain was 1.05 eV a cell, or 70% of their mean solution energy."], "members": [{"member": "bare", "r²SCAN+rVV10": 0.875, "r²SCAN": 0.965, "PBEsol": 0.791, "LDA": 0.726, "one-shot HSE06": 1.106}, {"member": "2 × (H2O taken up) on each face", "r²SCAN+rVV10": 1.024, "r²SCAN": 1.144, "PBEsol": 0.933, "LDA": 0.789, "one-shot HSE06": 1.274}], "agreement": {"margin": 0.03, "all methods": {"on_each_member's_sign": {"agree": 2, "disagree": 0}, "on_each_pair's_order": {"agree": 1, "disagree": 0}}, "r²SCAN against r²SCAN+rVV10": {"on_each_member's_sign": {"agree": 2, "disagree": 0}, "on_each_pair's_order": {"agree": 1, "disagree": 0}, "mean_difference": 0.105, "mean_absolute_difference_as_percent_of_the_mean_size": 11.1, "mean_absolute_difference_in_changes_between_members_as_percent_of_their_mean_size": 20.1}, "PBEsol against r²SCAN+rVV10": {"on_each_member's_sign": {"agree": 2, "disagree": 0}, "on_each_pair's_order": {"agree": 1, "disagree": 0}, "mean_difference": -0.0875, "mean_absolute_difference_as_percent_of_the_mean_size": 9.2, "mean_absolute_difference_in_changes_between_members_as_percent_of_their_mean_size": 4.7}, "LDA against r²SCAN+rVV10": {"on_each_member's_sign": {"agree": 2, "disagree": 0}, "on_each_pair's_order": {"agree": 1, "disagree": 0}, "mean_difference": -0.192, "mean_absolute_difference_as_percent_of_the_mean_size": 20.2, "mean_absolute_difference_in_changes_between_members_as_percent_of_their_mean_size": 57.7}, "one-shot HSE06 against r²SCAN+rVV10": {"on_each_member's_sign": {"agree": 2, "disagree": 0}, "on_each_pair's_order": {"agree": 1, "disagree": 0}, "mean_difference": 0.241, "mean_absolute_difference_as_percent_of_the_mean_size": 25.3, "mean_absolute_difference_in_changes_between_members_as_percent_of_their_mean_size": 12.8}}}, {"quantity": "the solution energy in the top layer, against the dopants' and the host's own compounds, in eV for each atom of the first-named dopant", "methods_and_checks": ["Single points, in VASP unless another code is named, on r²SCAN+rVV10 structures that the learned potential PET-MAD searched, at 0 K with static nuclei. One-shot HSE06 is HSE06's energy and levels on r²SCAN+rVV10's orbitals, without self-consistency. Each member is in the lowest form that was found to keep its phase and its dopants' depth, and their sites in those needn't be alike. r²SCAN+rVV10's segregation energies, against 4 estimated from annealed surfaces (Y in ZrO2 and Al2O3, Ca in MgO and Mg in Al2O3): 143% off on average (our mark is 50%), and 3 are too large in size; 4 of 4 have the right sign. This missed our marks. Their trends across dopants, and the solution energies, are unchecked. A search with twice the effort, from another seed, found a lower form, by over 0.05 eV a cell, in 3 of 35 of the dopants' depths that keep their phase. The largest gain was 1.05 eV a cell, or 70% of their mean solution energy."], "members": [{"member": "bare", "r²SCAN+rVV10": 0.755, "r²SCAN": 0.813, "PBEsol": 0.704, "LDA": 0.721, "one-shot HSE06": 0.892}, {"member": "2 × (H2O taken up) on each face", "r²SCAN+rVV10": 0.348, "r²SCAN": 0.507, "PBEsol": 0.18, "LDA": -0.152, "one-shot HSE06": 0.53}], "agreement": {"margin": 0.03, "all methods": {"on_each_member's_sign": {"agree": 1, "disagree": 1}, "on_each_pair's_order": {"agree": 1, "disagree": 0}}, "r²SCAN against r²SCAN+rVV10": {"on_each_member's_sign": {"agree": 2, "disagree": 0}, "on_each_pair's_order": {"agree": 1, "disagree": 0}, "mean_difference": 0.108, "mean_absolute_difference_as_percent_of_the_mean_size": 19.7, "mean_absolute_difference_in_changes_between_members_as_percent_of_their_mean_size": 24.8}, "PBEsol against r²SCAN+rVV10": {"on_each_member's_sign": {"agree": 2, "disagree": 0}, "on_each_pair's_order": {"agree": 1, "disagree": 0}, "mean_difference": -0.11, "mean_absolute_difference_as_percent_of_the_mean_size": 19.9, "mean_absolute_difference_in_changes_between_members_as_percent_of_their_mean_size": 28.7}, "LDA against r²SCAN+rVV10": {"on_each_member's_sign": {"agree": 1, "disagree": 1}, "on_each_pair's_order": {"agree": 1, "disagree": 0}, "mean_difference": -0.267, "mean_absolute_difference_as_percent_of_the_mean_size": 48.4, "mean_absolute_difference_in_changes_between_members_as_percent_of_their_mean_size": 114.5}, "one-shot HSE06 against r²SCAN+rVV10": {"on_each_member's_sign": {"agree": 2, "disagree": 0}, "on_each_pair's_order": {"agree": 1, "disagree": 0}, "mean_difference": 0.16, "mean_absolute_difference_as_percent_of_the_mean_size": 28.9, "mean_absolute_difference_in_changes_between_members_as_percent_of_their_mean_size": 11.1}}}, {"quantity": "the change in the top's vacuum level over the bottom's, with the dopants in the top layer, in eV", "methods_and_checks": [{"for": ["bare"], "about": "Single points, in VASP unless another code is named, on r²SCAN+rVV10 structures that the learned potential PET-MAD searched, at 0 K with static nuclei. One-shot HSE06 is HSE06's energy and levels on r²SCAN+rVV10's orbitals, without self-consistency. Each member is in the lowest form that was found to keep its phase and its dopants' depth, and their sites in those needn't be alike. It hasn't been checked against measurements. A search with twice the effort, from another seed, found a lower form, by over 0.05 eV a cell, in 3 of 35 of the dopants' depths that keep their phase. The largest gain was 1.05 eV a cell, or 70% of their mean solution energy. A doped film often has several nearly tied forms, and which is lowest can change the vacuum's step by 1 eV, or as much as its whole size."}, {"for": ["2 × (H2O taken up) on each face"], "about": "Single points, in VASP unless another code is named, on r²SCAN+rVV10 structures that the learned potential PET-MAD searched, at 0 K with static nuclei. One-shot HSE06 is HSE06's energy and levels on r²SCAN+rVV10's orbitals, without self-consistency. Each member is in the lowest form that was found to keep its phase and its dopants' depth, and their sites in those needn't be alike. It hasn't been checked against measurements. A search with twice the effort, from another seed, found a lower form, by over 0.05 eV a cell, in 3 of 35 of the dopants' depths that keep their phase. The largest gain was 1.05 eV a cell, or 70% of their mean solution energy. With hydrogen on the faces, the levels depend on which of several nearly tied arrangements is lowest. In 33 of our first 94 watered films with several forms, those within 0.1 eV of each other differed by over 0.5 eV in the vacuum's step, and by up to 1.9 eV, or 30% of an ionisation energy. A doped film often has several nearly tied forms, and which is lowest can change the vacuum's step by 1 eV, or as much as its whole size."}], "members": [{"member": "bare", "r²SCAN+rVV10": 0.8, "r²SCAN": 0.81, "PBEsol": 0.71, "LDA": 0.72}, {"member": "2 × (H2O taken up) on each face", "r²SCAN+rVV10": 0.09, "r²SCAN": 0.09, "PBEsol": 0.07, "LDA": 0.07}], "agreement": {"margin": 0.05, "all methods": {"on_each_member's_sign": {"agree": 2, "disagree": 0}, "on_each_pair's_order": {"agree": 1, "disagree": 0}}, "r²SCAN against r²SCAN+rVV10": {"on_each_member's_sign": {"agree": 2, "disagree": 0}, "on_each_pair's_order": {"agree": 1, "disagree": 0}, "mean_difference": 0.005, "mean_absolute_difference_as_percent_of_the_mean_size": 1.1, "mean_absolute_difference_in_changes_between_members_as_percent_of_their_mean_size": 1.4}, "PBEsol against r²SCAN+rVV10": {"on_each_member's_sign": {"agree": 2, "disagree": 0}, "on_each_pair's_order": {"agree": 1, "disagree": 0}, "mean_difference": -0.055, "mean_absolute_difference_as_percent_of_the_mean_size": 12.4, "mean_absolute_difference_in_changes_between_members_as_percent_of_their_mean_size": 9.9}, "LDA against r²SCAN+rVV10": {"on_each_member's_sign": {"agree": 2, "disagree": 0}, "on_each_pair's_order": {"agree": 1, "disagree": 0}, "mean_difference": -0.05, "mean_absolute_difference_as_percent_of_the_mean_size": 11.2, "mean_absolute_difference_in_changes_between_members_as_percent_of_their_mean_size": 8.5}}}]}